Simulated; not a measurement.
{"formula": "VCoAs", "space_group": "Pnma", "property": "magnetic ground state among collinear orders", "method": {"name": "r²SCAN", "program": "dft", "known_error": "On insulators without a U in our tests, it told rightly whether a magnet has a net moment or is an antiferromagnet in 124 of 135, missed measured ordered moments by 0.4 μB on average, and gave an order to 9 of 22 that really have none. Its competing phases and elements may have used one too. Put on one zero, their energies agreed within 0.13 meV per atom in nine of ten, but about one magnetic run in fifty ended in another state."}, "notes": ["The moments are spins alone, and a site's is that within a sphere whose radius is about 0.4 of its atom's shortest bond."], "caution": "Some of these results are doubtful; see the notes after them.", "structure": {"cell": {"a": 6.032, "b": 3.73, "c": 6.866}, "sites": [["V", "4c", 0.0241, 0.25, 0.1793], ["Co", "4c", 0.1406, 0.25, 0.5601], ["As", "4c", 0.2629, 0.25, 0.8767]], "relaxed_in": "r²SCAN", "starting_structure": "a calculated one from the Materials Project"}, "values": {"magnetic_order": "antiferromagnetic", "kind_of_order_is_decided_in_this_method": true, "net_moment_μB_per_formula_unit": 0.0, "site_moments_μB": {"V": [1.7, -1.7], "Co": [0.28, -0.28]}, "list_of_orders": [{"order": "the ground state's order (spins opposed in all of the Co–Co pairs at 2.64 Å, all of the Co–V pairs at 2.70 Å, none at 2.82 Å, all at 2.85 Å, all of the V–V pairs at 3.09 Å and all of the Co–Co pairs at 3.99 Å)", "energy_meV_per_magnetic_atom": -94}, {"order": "spins opposed in none of the Co–Co pairs at 2.64 Å, 2/3 of the Co–V pairs at 2.70 Å, 2/3 at 2.82 Å, all at 2.85 Å, half of the V–V pairs at 3.09 Å and none of the Co–Co pairs at 3.99 Å (0.3 μB on only 3/4 of the Co)", "energy_meV_per_magnetic_atom": -30}, {"order": "spins opposed in none of the Co–Co pairs at 2.64 Å, 2/3 of the Co–V pairs at 2.70 Å, 2/3 at 2.82 Å, all at 2.85 Å, half of the V–V pairs at 3.09 Å and none of the Co–Co pairs at 3.99 Å (0.2 to 0.5 μB on only 3/4 of the Co)", "energy_meV_per_magnetic_atom": -30}, {"order": "Co opposed to V (spins opposed in none of the Co–Co pairs at 2.64 Å, all of the Co–V pairs at 2.70 Å, all at 2.82 Å, all at 2.85 Å, none of the V–V pairs at 3.09 Å and none of the Co–Co pairs at 3.99 Å) (1.3 μB on V and 0.5 μB on Co)", "energy_meV_per_magnetic_atom": 0}]}, "ground_state": {"method": "r²SCAN", "program": "dft", "energy_above_hull_meV_per_atom": 0}, "notes_on_the_results": {"notes": ["By their coarse meshes of k-points, the list's energies can be several meV off.", "Learned potentials relaxed some other structures of this formula and put them higher, and DFT didn't calculate them, so one may still be lower.", "Spins are opposed in all of the V–V pairs at 3.10 Å and in all at 3.17 Å. The spins form alternating (101) layers, 1.6 to 2.9 Å apart.", "This is the lowest state found from 53 collinear starts. The list's distances and energies, per V, are from rougher runs with fewer k-points, on the structure relaxed from parallel spins. With the two compared states relaxed and with the full k-points, this state lies 102 meV per V below the state that parallel spins led to. Some spins of a parallel start turned over by themselves, so there is no relaxed parallel state to compare with. The list leaves out further states, from −21 up.", "Calculated moments can open a gap as narrow as this crystal's in one that is really a metal, as r²SCAN's do in TaSe₂, though a real gap may also be wider."]}}